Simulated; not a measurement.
{"material": "amorphous SiO₂/largely crystalline HfO₂ with an oxide layer of 75% Sr and 25% La", "family": "dipole layers between amorphous silica and largely crystalline hafnia", "design": {"dopant": "La", "codopant": "Sr", "share": 75}, "added_cations_1e14_per_cm2": {"La": 1.81, "Sr": 5.44}, "method": "Learned potentials made this structure. NEP89 quenched the two films, and PET-MAD relaxed them, and then, with every mass set to 25 u, melted the middle of the stack at 5000 K, held it at 3200 K for 4.5 ps, cooled it to 1400 K in 9 ps and then to 100 K, and relaxed it. r²SCAN at 500 eV (PAW, Γ point, dipole correction) then relaxed it for up to 12 steps, towards 0.12 eV/Å. Atoms tagged 0 stayed where the potentials put them, and those tagged 2 moved as one body. The undoped stacks' and crystalline oxides' values were calculated beforehand in the DFT code, with the same PAW files. A threshold shift is the vacuum step of a blank, which is the same stack with a layer of HfO₂, less this stack's.", "check_against_measurements": "This method missed its check: for six elements, differences between mean shifts were 0.32 V off, where 0.25 was allowed and predicting no change gives 0.44. That supports a large change's direction, and not its size. The other quantities are unchecked. Measured with Sr alone, in other stacks: the most negative of five caps of unknown dose (Kirsch et al., Applied Physics Letters, 2008), whose shifts were 0.25 to 0.6 V in size (Sivasubramani et al., VLSI Symposium 2007).", "limits": "There is no silicon channel, gate metal or fixed charge, and the layer was put at the interface by hand. The potentials have no explicit long-range electrostatics. PET-MAD's energies favour large dipoles more than r²SCAN's do, so it probably exaggerates differences between layers. The slab's free faces can set its gap. The melt's height is fixed by an assumed volume for each oxide, which the added thickness mostly repeats.", "note": "This is one small glass. Its step scatters from glass to glass by 0.6 to 1.2 V, depending on the layer, so only the mean of many is a prediction. A state's shares are as the DFT code divides it among the atoms, and another division would give other shares.", "zero_of_the_shifts": "The blank only adds HfO₂ to HfO₂, which should shift nothing, yet its vacuum step lies 0.26 ± 0.05 V from that of the stack with no layer, for an unknown cause. So the zero of these shifts is unsure by about that much, and those from the blank were mostly more negative than the measured ones.", "threshold_shift_of_all_cells_V": {"mean": -1.017, "standard_error": 0.077, "cells": 128, "mean_from_the_stack_with_no_layer": -0.752}, "r2SCAN": {"vacuum_step_hafnia_less_silica_eV": -0.903, "slab_gap_eV": 3.004, "highest_filled_state_shares": {"O": 0.92, "Si": 0.0, "Hf": 0.0, "La": 0.0, "Sr": 0.07}, "lowest_empty_state_shares": {"O": 0.4, "Si": 0.0, "Hf": 0.6, "La": 0.0, "Sr": 0.0}, "threshold_shift_V": -0.448, "largest_force_left_eV_per_angstrom": 0.168, "dopants": {"La": {"effective_coordination_number": 5.78, "oxygen_bond_angstrom": 2.46, "share_of_its_oxygens_on_Si": 0.14, "share_of_its_oxygens_on_Hf": 0.86}, "Sr": {"effective_coordination_number": 4.8, "oxygen_bond_angstrom": 2.535, "share_of_its_oxygens_on_Si": 0.21, "share_of_its_oxygens_on_Hf": 0.74}}, "Si_O_Si_bridges": 46, "oxygens_on_one_Si": 4, "O_O_bonds": 0}, "structure_from_the_learned_potentials": {"cell_angstrom": [10.5, 10.5, 29.0], "elements": "O O O O Si O O Si O Si O Si O O O O O Si Si O O Si Si Si O Si O O O Si O O O Si Si O O O Si O Si O O Si O Si O O Si O O O O O Si O O O O O O Si O Si Si O O O Si O O Si O O Hf O O O O O Hf O Hf Hf O O O Hf Hf O Hf Hf O O Hf Hf O O O O O O O O O Hf O O Hf Hf O O O O O O O Hf O O O Hf Hf Hf O Hf Hf O O O Hf O O O Hf O O O Hf O Hf O Hf O O La O O Sr Sr Sr Sr O O O Sr O O Sr O La", "tags": "11101010110011101010101001111111010100000111000000000001100111001111000111221212221211212222211111112212122121221211212111211122221221122111212211111111111111111", "positions_angstrom": [[2.814, 5.734, 11.36], [7.814, 8.277, 9.638], [9.678, 1.949, 11.985], [5.884, 2.443, 5.429], [0.755, 1.821, 11.564], [0.564, 1.267, 5.344], [7.096, 2.185, 12.073], [8.22, 1.629, 8.229], [8.914, 6.019, 9.25], [3.979, 5.231, 10.277], [4.979, 0.571, 7.194], [3.121, 4.092, 7.612], [6.916, 8.875, 12.187], [0.671, 9.413, 9.635], [1.382, 8.028, 11.736], [8.508, 2.124, 5.189], [9.456, 9.175, 11.582], [9.2, 8.319, 5.806], [1.605, 8.335, 8.894], [8.0, 7.351, 5.2], [5.596, 1.118, 9.661], [5.835, 0.018, 8.447], [8.074, 8.363, 11.258], [1.862, 1.843, 8.706], [3.276, 1.653, 5.56], [4.461, 7.802, 8.966], [8.378, 1.987, 9.757], [3.168, 4.995, 8.919], [0.168, 5.635, 11.387], [1.443, 6.569, 10.989], [8.493, 4.192, 11.111], [1.247, 6.84, 9.418], [7.012, 6.582, 7.477], [9.103, 5.623, 10.818], [3.934, 6.487, 6.099], [3.125, 8.589, 9.447], [9.583, 1.3, 7.426], [5.411, 6.386, 5.404], [4.66, 1.943, 6.379], [0.157, 7.94, 5.157], [6.974, 6.236, 5.876], [1.155, 0.223, 11.886], [3.206, 1.888, 9.604], [8.397, 2.58, 11.255], [1.915, 0.639, 7.615], [9.534, 1.0, 5.822], [1.792, 3.168, 7.744], [2.84, 7.321, 5.24], [8.152, 7.243, 8.437], [7.395, 0.229, 8.041], [2.162, 9.77, 5.354], [4.149, 7.168, 7.54], [7.429, 4.682, 5.558], [3.195, 5.057, 6.324], [1.643, 8.293, 5.737], [4.561, 1.711, 11.943], [4.876, 6.606, 10.021], [9.048, 9.944, 5.555], [7.467, 2.858, 7.471], [8.342, 6.772, 11.685], [4.794, 3.838, 10.504], [5.761, 2.199, 13.041], [4.41, 3.12, 7.468], [1.981, 0.748, 5.969], [4.568, 2.171, 10.397], [0.752, 1.886, 9.888], [5.526, 9.0, 8.84], [1.547, 2.926, 12.381], [7.337, 3.072, 5.863], [9.196, 7.953, 7.409], [1.437, 8.235, 7.334], [0.522, 9.372, 11.268], [7.149, 8.302, 20.169], [4.139, 5.607, 20.038], [2.221, 0.446, 23.415], [0.469, 6.844, 23.839], [9.32, 1.779, 18.729], [2.225, 9.693, 21.831], [0.594, 2.77, 20.317], [5.722, 9.7, 21.827], [9.22, 0.447, 23.413], [5.722, 7.173, 22.028], [2.311, 1.917, 19.571], [5.721, 0.45, 23.412], [7.455, 3.274, 20.146], [2.692, 5.063, 15.808], [5.721, 1.923, 22.022], [8.763, 4.145, 15.784], [7.472, 8.287, 22.311], [7.472, 4.404, 23.784], [5.721, 5.699, 23.416], [0.473, 3.032, 22.313], [3.973, 4.404, 23.788], [8.784, 4.254, 17.909], [9.459, 3.737, 19.65], [0.09, 8.31, 15.793], [0.299, 3.67, 15.917], [3.746, 8.234, 20.179], [0.891, 7.947, 20.138], [7.156, 5.328, 16.003], [0.471, 4.402, 23.784], [9.222, 7.168, 22.018], [3.61, 0.251, 19.053], [7.474, 6.847, 23.838], [9.224, 9.248, 18.185], [7.472, 3.036, 22.31], [2.221, 7.165, 22.025], [5.125, 7.985, 14.449], [3.97, 8.285, 22.315], [7.375, 2.008, 17.954], [7.472, 9.654, 23.786], [0.47, 9.652, 23.782], [5.736, 3.142, 17.981], [2.222, 1.915, 22.023], [7.282, 0.562, 19.616], [6.245, 0.459, 17.315], [3.969, 6.845, 23.843], [5.506, 7.198, 19.74], [9.223, 1.918, 22.024], [3.956, 2.898, 20.228], [0.539, 5.112, 19.363], [5.563, 4.111, 19.699], [3.971, 3.036, 22.313], [1.305, 4.927, 17.239], [5.805, 0.944, 14.037], [2.1, 6.161, 20.049], [2.221, 5.696, 23.417], [5.721, 4.451, 21.829], [3.971, 1.595, 23.839], [3.973, 9.654, 23.788], [5.6, 10.117, 18.951], [7.47, 1.597, 23.837], [9.219, 9.696, 21.828], [1.256, 7.353, 14.59], [9.235, 10.409, 19.659], [9.222, 4.445, 21.827], [0.471, 1.594, 23.842], [8.536, 7.965, 15.582], [2.101, 9.176, 19.058], [1.654, 9.026, 17.151], [9.221, 5.698, 23.41], [6.548, 5.714, 18.985], [0.472, 8.282, 22.31], [2.224, 4.444, 21.832], [10.198, 10.136, 15.211], [1.02, 4.8, 13.853], [2.009, 2.955, 17.973], [8.17, 2.211, 16.099], [7.083, 6.672, 13.95], [4.741, 9.571, 12.827], [4.938, 4.002, 15.836], [0.347, 1.293, 16.686], [5.432, 8.327, 18.083], [9.277, 4.851, 14.027], [10.314, 6.272, 16.8], [7.702, 10.281, 15.023], [5.527, 3.643, 13.658], [0.915, 0.268, 19.406], [3.412, 7.518, 15.948], [2.436, 6.507, 18.166], [8.2, 6.961, 17.622]]}, "structure_after_r2SCAN": {"cell_angstrom": [10.5, 10.5, 29.0], "elements": "O O O O Si O O Si O Si O Si O O O O O Si Si O O Si Si Si O Si O O O Si O O O Si Si O O O Si O Si O O Si O Si O O Si O O O O O Si O O O O O O Si O Si Si O O O Si O O Si O O Hf O O O O O Hf O Hf Hf O O O Hf Hf O Hf Hf O O Hf Hf O O O O O O O O O Hf O O Hf Hf O O O O O O O Hf O O O Hf Hf Hf O Hf Hf O O O Hf O O O Hf O O O Hf O Hf O Hf O O La O O Sr Sr Sr Sr O O O Sr O O Sr O La", "tags": "11101010110011101010101001111111010100000111000000000001100111001111000111221212221211212222211111112212122121221211212111211122221221122111212211111111111111111", "positions_angstrom": [[2.733, 5.641, 11.362], [7.746, 8.231, 9.646], [9.75, 2.027, 11.962], [5.884, 2.443, 5.429], [0.773, 1.673, 11.488], [0.564, 1.267, 5.344], [7.155, 1.879, 12.085], [8.22, 1.629, 8.229], [8.863, 5.982, 9.252], [3.933, 5.201, 10.303], [4.979, 0.571, 7.194], [3.121, 4.092, 7.612], [6.79, 8.873, 12.154], [0.561, 9.276, 9.641], [1.26, 7.9, 11.761], [8.508, 2.124, 5.189], [9.343, 9.056, 11.603], [9.2, 8.319, 5.806], [1.542, 8.234, 8.908], [8.0, 7.351, 5.2], [5.619, 1.178, 9.598], [5.835, 0.018, 8.447], [7.946, 8.274, 11.283], [1.862, 1.843, 8.706], [3.276, 1.653, 5.56], [4.418, 7.79, 8.982], [8.412, 1.973, 9.758], [3.173, 4.985, 8.918], [0.04, 5.482, 11.366], [1.331, 6.435, 11.028], [8.277, 4.135, 11.142], [1.188, 6.74, 9.443], [7.012, 6.582, 7.477], [8.97, 5.54, 10.813], [3.934, 6.487, 6.099], [3.055, 8.521, 9.472], [9.583, 1.3, 7.426], [5.411, 6.386, 5.404], [4.66, 1.943, 6.379], [0.157, 7.94, 5.157], [6.974, 6.236, 5.876], [1.038, 0.078, 11.875], [3.192, 1.882, 9.604], [8.377, 2.509, 11.28], [1.915, 0.639, 7.615], [9.534, 1.0, 5.822], [1.792, 3.168, 7.744], [2.84, 7.321, 5.24], [8.152, 7.243, 8.437], [7.395, 0.229, 8.041], [2.162, 9.77, 5.354], [4.149, 7.168, 7.54], [7.429, 4.682, 5.558], [3.195, 5.057, 6.324], [1.643, 8.293, 5.737], [4.562, 1.526, 11.87], [4.82, 6.593, 10.052], [9.048, 9.944, 5.555], [7.467, 2.858, 7.471], [8.195, 6.674, 11.697], [4.756, 3.811, 10.554], [5.764, 1.89, 12.975], [4.41, 3.12, 7.468], [1.981, 0.748, 5.969], [4.558, 2.143, 10.387], [0.722, 1.766, 9.837], [5.456, 9.02, 8.866], [1.72, 2.664, 12.262], [7.337, 3.072, 5.863], [9.196, 7.953, 7.409], [1.437, 8.235, 7.334], [0.398, 9.227, 11.27], [7.088, 7.01, 19.994], [3.993, 4.377, 19.775], [2.092, -0.809, 23.227], [0.34, 5.59, 23.651], [9.184, 0.628, 18.526], [2.095, 8.438, 21.643], [0.473, 1.57, 20.116], [5.593, 8.445, 21.639], [9.091, -0.807, 23.225], [5.592, 5.918, 21.84], [2.172, 0.713, 19.328], [5.592, -0.805, 23.224], [7.33, 2.026, 19.927], [2.52, 4.146, 15.692], [5.592, 0.668, 21.834], [8.526, 3.123, 15.67], [7.343, 7.032, 22.123], [7.343, 3.15, 23.596], [5.592, 4.445, 23.228], [0.344, 1.778, 22.125], [3.843, 3.149, 23.6], [8.783, 3.252, 17.757], [9.349, 2.556, 19.465], [-0.167, 7.387, 15.647], [0.097, 2.725, 15.719], [3.596, 6.985, 20.001], [0.724, 6.775, 19.994], [6.949, 4.307, 16.01], [0.342, 3.148, 23.596], [9.093, 5.913, 21.83], [3.446, -0.997, 18.814], [7.345, 5.592, 23.65], [9.183, 8.093, 17.991], [7.343, 1.782, 22.122], [2.092, 5.911, 21.837], [5.019, 7.442, 14.271], [3.841, 7.03, 22.127], [7.214, 0.808, 17.794], [7.343, 8.4, 23.598], [0.341, 8.397, 23.594], [5.6, 1.962, 17.786], [2.092, 0.661, 21.835], [7.15, -0.689, 19.369], [6.058, -0.704, 17.077], [3.84, 5.591, 23.655], [5.392, 5.992, 19.576], [9.093, 0.664, 21.835], [3.827, 1.649, 20.031], [0.512, 3.923, 19.165], [5.432, 2.896, 19.52], [3.842, 1.781, 22.125], [1.093, 3.924, 17.072], [5.637, 0.69, 14.047], [2.016, 5.024, 19.87], [2.092, 4.441, 23.228], [5.592, 3.196, 21.641], [3.842, 0.341, 23.651], [3.844, 8.399, 23.6], [5.436, 8.929, 18.703], [7.341, 0.342, 23.648], [9.09, 8.441, 21.64], [1.021, 6.49, 14.351], [9.168, 9.238, 19.473], [9.093, 3.19, 21.639], [0.342, 0.339, 23.654], [8.299, 6.977, 15.486], [1.94, 7.924, 18.811], [1.474, 8.04, 16.886], [9.092, 4.444, 23.222], [6.44, 4.501, 18.878], [0.343, 7.027, 22.122], [2.094, 3.19, 21.644], [9.902, 9.169, 14.999], [0.702, 4.199, 13.787], [1.886, 1.771, 17.736], [8.02, 1.154, 15.978], [6.843, 5.624, 13.902], [4.554, 9.174, 12.835], [4.651, 2.796, 15.7], [0.161, 0.338, 16.417], [5.371, 7.122, 17.906], [8.926, 4.05, 13.984], [10.215, 5.307, 16.583], [7.386, 9.29, 14.788], [5.561, 3.35, 13.6], [0.78, -0.946, 19.254], [3.245, 6.588, 15.66], [2.228, 5.647, 18.027], [8.034, 5.89, 17.518]]}, "run_times": ["melt and quench of 2 cells with the learned potential PET-MAD, 64 runs (161 atoms): 2,054 to 5,359 s each on 4 vCPUs (AMD EPYC, Intel Xeon).", "r²SCAN relaxation, 128 runs (161 atoms): 134 to 1,491 s each on 16 vCPUs (AMD EPYC, Intel Xeon).", "HSE06 single point, 4 runs (161 atoms): 350 to 534 s each on 16 vCPUs (AMD EPYC)."]}